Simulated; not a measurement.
{"formula": "C4H14Cl4HgN2", "space_group": "P2_1/c", "property": "band gap", "method": {"name": "HSE06, without phonons or spin–orbit coupling, but for the values that name the coupling", "program": "dft", "known_error": "In our tests on 150 semiconductors to which it gave 1 to 4 eV, HSE06 missed the measured gap by 0.3 eV on average, and was up to about 1 eV too narrow in ionic ones."}, "notes": ["The change that spin–orbit coupling makes to the gap is from HSE06 made self-consistent with it.", "Coordinates of k are in the reciprocal axes of the conventional cell."], "structure": {"cell": {"a": 9.042, "b": 7.656, "c": 7.957, "beta": 103.21}, "sites": [["N", "4e", 0.2199, 0.0356, 0.5626], ["H", "4e", 0.1494, 0.045, 0.6469], ["H", "4e", 0.1601, 0.5249, 0.9519], ["H", "4e", 0.2445, 0.163, 0.5352], ["H", "4e", 0.3176, 0.6957, 0.1699], ["H", "4e", 0.4006, 0.6428, 0.8958], ["H", "4e", 0.4141, 0.5044, 0.2605], ["H", "4e", 0.4498, 0.181, 0.4242], ["Hg", "2a", 0, 0, 0], ["C", "4e", 0.3586, 0.5683, 0.1401], ["C", "4e", 0.4633, 0.5858, 0.0174], ["Cl", "4e", 0.0389, 0.7346, 0.7711], ["Cl", "4e", 0.2789, 0.0521, 0.0587]], "relaxed_in": "r²SCAN+rVV10", "starting_structure": "a measured one from the Crystallography Open Database"}, "values": {"band_gap_eV": 3.38, "gap_type": "indirect", "valence_top_at": "zone-boundary point k = (0.5, 0, 0)", "conduction_bottom_at": "Γ", "least_direct_gap_eV": 3.46, "least_direct_gap_at": "Γ", "band_gap_with_spin_orbit_eV": 3.34, "least_direct_gap_with_spin_orbit_eV": 3.42}, "ground_state": {"method": "r²SCAN+rVV10", "program": "dft", "energy_above_hull_meV_per_atom": 45, "band_gap_eV": 2.6, "band_gap_with_spin_orbit_eV": 2.56, "magnetic_order": "none"}, "run_times": {"this_property": ["HSE06 single point with band energies (50 atoms, 3×3×3 k-mesh, bands at 5 k-points): 35 s on 32 vCPUs (AMD EPYC).", "HSE06 single point with band energies (50 atoms, 8 k-points, bands at 1 k-point): 27 s on 16 vCPUs (AMD EPYC).", "HSE06+SOC single point with band energies (50 atoms, 8 k-points, bands at 1 k-point): 2.5 min on 32 vCPUs (AMD EPYC).", "Together these used 1.8 vCPU-hours."]}}